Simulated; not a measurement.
{"formula": "CaScO(BO3)", "space_group": "Pnma", "property": "dielectric response", "method": {"name": "r²SCAN perturbation theory, at 0 K", "program": "dft", "known_error": "In our tests against measurements, in r²SCAN, electronic permittivities under 5, in transition metals' compounds, were typically 10% off (4 crystals), and static ones under 20 were 4% off (85, mostly measured at room temperature)."}, "notes": ["The indices and the reflectance, at normal incidence, hold well below the gap and above the vibrations, and the polarisability is by Clausius and Mossotti's relation. A single permittivity is a mean over directions, and the single index and the reflectance follow from the mean electronic permittivity. The principal indices are listed lowest first, and the birefringence is their spread.", "Tensors have x along a and y in the plane of a and b, and a Born tensor is that of the atom at its site's listed position, with a row for each direction of the field. An element's sites are numbered in the structure's order.", "The listed frequencies are harmonic, at Γ and transverse, with each degenerate set given once. Stability away from Γ wasn't calculated.", "The remaining notes are on the crystal's structure and ground state.", "The gap in r²SCAN is typically 20 to 30% too narrow, by our tests."], "values": {"static_permittivity": 13.1, "electronic_permittivity": 3.35, "ionic_permittivity": 9.77, "refractive_index": 1.83, "principal_refractive_indices": [1.82, 1.833, 1.84], "birefringence": 0.02, "reflectance_below_the_gap": 0.086, "electronic_polarisability_Å3_per_formula_unit": 8.47, "static_permittivity_tensor": [[9.33, 0, 0], [0, 13.9, 0], [0, 0, 16.1]], "electronic_permittivity_tensor": [[3.39, 0, 0], [0, 3.31, 0], [0, 0, 3.36]], "born_charges_e": [{"site": "Ca", "mean": 2.46, "tensor": [[2.64, 0, -0.15], [0, 2.25, 0], [-0.26, 0, 2.5]]}, {"site": "Sc", "mean": 3.64, "tensor": [[3.4, 0, 0.48], [0, 4.28, 0], [0.38, 0, 3.26]]}, {"site": "B", "mean": 2.13, "tensor": [[2.85, 0, 0.41], [0, 0.55, 0], [0.1, 0, 2.99]]}, {"site": "O1", "mean": -2.32, "tensor": [[-2.01, 0, -0.2], [0, -2.78, 0], [-0.05, 0, -2.17]]}, {"site": "O2", "mean": -1.94, "tensor": [[-2.69, 0, -0.05], [0, -1.35, 0], [0, 0, -1.78]]}, {"site": "O3", "mean": -1.94, "tensor": [[-2.02, 0, 0.02], [0, -1.24, 0], [0.09, 0, -2.57]]}, {"site": "O4", "mean": -2.04, "tensor": [[-2.18, 0, -0.78], [0, -1.7, 0], [-0.64, 0, -2.23]]}], "infrared_active_frequencies_cm-1": [97, 113, 142, 161, 167, 190, 226, 228, 264, 265, 295, 302, 307, 325, 355, 355, 404, 479, 498, 515, 566, 609, 621, 639, 642, 718, 954, 955, 1234, 1248, 1315, 1332], "permittivity_that_each_adds": [0.01, 1.83, 0.09, 0.0, 0.66, 1.98, 0.0, 0.6, 0.18, 0.06, 0.52, 0.2, 0.19, 1.11, 0.24, 0.23, 0.8, 0.38, 0.23, 0.03, 0.0, 0.0, 0.0, 0.0, 0.0, 0.07, 0.0, 0.0, 0.17, 0.16, 0.01, 0.01], "other_optical_frequencies_cm-1": [85, 102, 115, 117, 126, 136, 163, 185, 186, 199, 208, 214, 216, 220, 220, 244, 252, 266, 266, 273, 289, 296, 303, 304, 311, 332, 335, 367, 405, 405, 446, 446, 450, 453, 542, 546, 609, 619, 636, 641, 718, 718, 718, 951, 953, 1237, 1301, 1328, 1363], "highest_polar_longitudinal_frequency_cm-1": 1373}, "structure": {"cell": {"a": 10.273, "b": 3.349, "c": 9.386}, "sites": [["Ca", "4c", 0.089, 0.25, 0.1563], ["Sc", "4c", 0.1085, 0.25, 0.5733], ["B", "4c", 0.1967, 0.25, 0.8649], ["O", "4c", 0.0028, 0.25, 0.3839], ["O", "4c", 0.0636, 0.25, 0.8751], ["O", "4c", 0.2577, 0.25, 0.7339], ["O", "4c", 0.2682, 0.25, 0.9897]], "relaxed_in": "r²SCAN", "starting_structure": "a measured one from the Crystallography Open Database"}, "ground_state": {"method": "r²SCAN", "program": "dft", "energy_above_hull_meV_per_atom": 0, "magnetic_order": "none"}, "notes_on_the_results": {"notes": ["Of the 9.77 that the ions add to the mean permittivity, 1.98 comes from the vibration at 190 cm⁻¹ (kinetic energy 73% O and 14% Sc), 1.83 from that at 113 cm⁻¹ (62% O and 30% Sc) and 1.11 from that at 325 cm⁻¹ (53% Ca and 39% O). The polar vibrations' mean frequency, weighted by what each adds and taken over inverse squares, is 189 cm⁻¹.", "The lowest optical vibration's kinetic energy is 54% Sc and 36% O, and the highest one's 71% B and 29% O.", "The structure's symmetry forbids piezoelectricity."]}, "run_times": {"this_property": ["r²SCAN DFPT Γ-point phonons, permittivity and Born charges with their ground state (28 atoms, 32 k-points, 32-point k-mesh for the density and further k-points of its own for the field's response): 44 s on 16 vCPUs (AMD EPYC)."]}}